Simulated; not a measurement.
{"formula": "RhIrTaO6", "space_group": "P4_2nm", "property": "relaxed structure and formation energy", "method": {"name": "r²SCAN", "program": "Our DFT code, and our DFT code for spin–orbit coupling, in r²SCAN's locally collinear form", "known_error": "On oxides and halides in our tests, it missed measured formation enthalpies by 0.07 eV per atom and volumes by 1% on average. Its competing phases and elements may have used any of our builds. Put on one zero, their energies agreed within 0.13 meV per atom in nine of ten, but about one magnetic run in fifty ended in another state."}, "notes": ["A learned potential took the relaxation's first steps, and DFT finished it. No distortion of lower symmetry was looked for, except any that an order of spins or orbitals brings, so the crystal may be unstable against one.", "The hull is built from a list of measured and predicted phases of these elements, in the same method. Most of those were relaxed by a learned potential and then loosely by DFT, which in a few left the potential's cell as it was.", "In our tests the cohesive energies of 22 transition metals missed by 0.4 eV per atom on average, and a compound carries its elements' errors in proportion.", "A label such as O1 counts that element's sites, in the structure's order.", "The formation energy is relative to fcc Rh, fcc Ir, bcc Ta and O₂ molecules.", "Our list of phases has no other structure of this formula, so none was compared.", "Without a U, r²SCAN can turn an insulating oxide or halide with moments into a metal.", "The magnetic orders were compared without spin–orbit coupling, which is strong on Ir, and can change which is lowest.", "r²SCAN can give a metal moments that are too large, or that the real one lacks, and can choose the wrong order."], "caution": "Some of these results are doubtful; see the notes after them.", "values": {"formation_energy_eV_per_atom": -1.735, "energy_above_hull_meV_per_atom": 45, "cohesive_energy_eV_per_atom": 5.91, "band_gap_eV": 0.0, "states_at_fermi_level_per_eV_per_atom": 0.04, "unenhanced_sommerfeld_coefficient_mJ_per_K2_per_mol_of_atoms": 0.09, "density_g_per_cm3": 9.56, "volume_Å3_per_atom": 11.04, "magnetic_order": "ferromagnetic", "kind_of_order_is_decided_in_this_method": true, "net_moment_μB_per_formula_unit": 1.0, "formation_energy_with_spin_orbit_eV_per_atom": -1.747, "band_gap_with_spin_orbit_eV": 0.0, "states_at_fermi_level_with_spin_orbit_per_eV_per_atom": null, "dimensions_of_bonding": 3, "is_polar": true, "nearest_neighbours_Å": {"Ir–O": 1.96, "Ta–O": 1.97, "Rh–O": 2.0}, "neighbours": {"Rh": "6 O (2 at 2.00, 2 at 2.03 and 2 at 2.05 Å) [RhO₆ octahedron, angles 78 to 101°]", "Ir": "6 O (2 at 1.96, 2 at 2.01 and 2 at 2.02 Å) [IrO₆ octahedron, angles 79 to 101°]", "Ta": "6 O (2 at 1.97, 2 at 1.99 and 2 at 2.00 Å) [TaO₆ octahedron, angles 82 to 97°]", "O1": "1 Ta at 2.00 Å, 1 Ir at 2.01 Å and 1 Rh at 2.03 Å", "O2": "1 Ta at 1.97 Å, 1 Rh at 2.00 Å and 1 Ir at 2.02 Å", "O3": "1 Ir at 1.96 Å, 1 Ta at 1.99 Å and 1 Rh at 2.05 Å"}, "shortest_distances_of_other_pairs_Å": {"Rh–Ta": 3.04, "Ir–Ta": 3.05, "Rh–Ir": 3.11}, "lowest_mixture_of_other_formulas": [{"formula": "RhTaO4", "space_group": "P-42_1m", "share_of_atoms": 0.667, "formation_energy_eV_per_atom": -2.196, "structure_is_from": "our own calculations"}, {"formula": "IrO2", "space_group": "P4_2/mnm", "share_of_atoms": 0.333, "formation_energy_eV_per_atom": -0.949, "structure_is_from": "the Materials Project"}], "energy_above_that_mixture_meV_per_atom": 45}, "structure": {"cell": {"a": 4.646, "c": 9.204}, "sites": [["Rh", "2a", 0, 0, 0], ["Ir", "2a", 0, 0, 0.3383], ["Ta", "2a", 0, 0, 0.6692], ["O", "4c", 0.1951, 0.1951, 0.1707], ["O", "4c", 0.1965, 0.1965, 0.5077], ["O", "4c", 0.2016, 0.2016, 0.8302]], "relaxed_in": "r²SCAN", "before_relaxation": {"source": "a calculated one from the Alexandria database", "space_group": "P4_2nm", "cell": {"a": 4.707, "c": 9.262}, "sites": [["Rh", "2a", 0, 0, 0], ["Ir", "2a", 0, 0, 0.339], ["Ta", "2a", 0, 0, 0.6709], ["O", "4c", 0.1952, 0.1952, 0.1714], ["O", "4c", 0.1964, 0.1964, 0.5083], ["O", "4c", 0.2025, 0.2025, 0.8293]]}}, "notes_on_the_results": {"notes": ["The values with spin–orbit coupling rest on a further run, with no atom moved and the spins started along c. All the others leave it out. In our tests on six compounds, our DFT code and VASP differed by 0.01 eV per atom on average in the coupling's effect on the formation energy. The states vary steeply with energy near the Fermi level, so their average can be far from the density at that level itself.", "The states at the Fermi level are averaged over about 0.1 eV. Its bands overlap so little that this average may be what gives it most of them, so they and the Sommerfeld coefficient are only rough.", "Through its 6 O, Rh shares edges with 1 Ir and 1 Ta, and corners with 4 Ir and 4 Ta. Through its 6 O, Ir shares edges with 1 Rh and 1 Ta, and corners with 4 Rh and 4 Ta. Through its 6 O, Ta shares edges with 1 Rh and 1 Ir, and corners with 4 Rh and 4 Ir.", "It has no gap, as the valence and conduction bands overlap, by at least 0.07 eV.", "With spin–orbit coupling it has no gap, as the valence and conduction bands, of both spins together, touch. Without it there is none, as they overlap by at least 0.07 eV.", "With spin–orbit coupling, Ir's spin density can point many ways within each atom, and r²SCAN has no unique form for that. The run with it takes the locally collinear form, which follows the spin's direction at each point. The gap and Ir's spin can depend strongly on that choice, and on the code. The projected form, which is our DFT code's default and takes only the spin along one axis, tends to give narrower gaps, and the multicollinear form wider ones. None is known to be the most accurate. We haven't tested this form's energies or densities of states against another code."]}, "run_times": {"relaxation_and_ground_state": ["The learned potential PET-MAD, first guess at the structure, which DFT may not use (18 atoms): 19 s on 4 vCPUs (AMD EPYC).", "Our DFT code, r²SCAN single point, 9 runs (18 atoms): from 14 s (128 k-points, light settings) to 38 s (128 k-points, spin-polarised, light settings) on 4 vCPUs (Intel Xeon), summing to 4.0 min.", "Our DFT code, r²SCAN single point, 8 runs (spin-polarised): from 14 s (36 atoms, 75 k-points, light settings) to 77 s (36 atoms, 256 k-points) on 16 vCPUs, summing to 4.0 min.", "Our DFT code, r²SCAN relaxation, 3 runs (spin-polarised): from 42 s (18 atoms, 192 k-points, 6 steps) to 3.2 min (36 atoms, 256 k-points, 5 steps) on 16 vCPUs, summing to 4.7 min.", "Our DFT code, r²SCAN single point with band energies, 4 runs (18 atoms, 512 k-points, spin-polarised): from 18 s (bands at 13 k-points) to 69 s (bands at 365 k-points) on 16 vCPUs (AMD EPYC), summing to 2.3 min.", "Our DFT code, r²SCAN single point with band energies (18 atoms, 128 k-points, bands at 18 k-points, with the density of states on a finer mesh, spin-polarised): 4.5 min on 4 vCPUs (Intel Xeon).", "Our DFT code, r²SCAN+SOC single point with band energies (18 atoms, 128 k-points, bands at 18 k-points, with a search for the band edges over many further k-points, with the density of states on a finer mesh): 45 min on 4 vCPUs (Intel Xeon).", "Together these used 6.5 vCPU-hours."]}}